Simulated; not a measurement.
{"formula": "Nb2NiP", "space_group": "P2_1/m", "property": "electric field gradients and quadrupole couplings", "method": {"name": "r²SCAN", "program": "our DFT code", "known_error": "In our tests on 74 crystals, 83 quadrupole couplings of various elements lay typically 10% from the measured ones, and within 25% four times in five, though small ones can be far off."}, "notes": ["The gradients are for atoms at rest. Vzz is the tensor's principal value of largest size. A coupling is the size of eQVzz/h, for the isotope's tabulated quadrupole moment Q (Stone, IAEA, INDC(NDS)-0833, 2021). A site's number counts its element's sites in the structure's order.", "The gradient at Ni is less sure than the known error says. In our repeats of gradients over 0.3 × 10²¹ V/m² that passed our other checks, our DFT code's and VASP's sizes differed by over a quarter at 17 of 48 sites of Ni and 12 of 44 of Ir, against 4% of all others."], "caution": "Some of these results are doubtful; see the notes after them.", "structure": {"cell": {"a": 5.009, "b": 3.507, "c": 7.008, "beta": 110.08}, "sites": [["Nb", "2e", 0.1914, 0.25, 0.4255], ["Nb", "2e", 0.1985, 0.25, 0.9241], ["Ni", "2e", 0.6401, 0.25, 0.7829], ["P", "2e", 0.6396, 0.25, 0.2841]], "relaxed_in": "r²SCAN", "starting_structure": "a calculated one from the Alexandria database"}, "values": {"sites": {"Nb1": {"Vzz_1e21_V_per_m2": -1.67, "asymmetry": 0.66, "Vzz_axis": "towards a neighbouring Ni", "isotope": "93Nb", "quadrupole_coupling_size_MHz": 12.9, "highest_NQR_line_MHz": 2.08}, "Nb2": {"Vzz_1e21_V_per_m2": -4.37, "asymmetry": 0.33, "Vzz_axis": "at 65° to its shortest bond (to P)", "isotope": "93Nb", "quadrupole_coupling_size_MHz": 33.8, "highest_NQR_line_MHz": 5.59}, "Ni": {"Vzz_1e21_V_per_m2": -1.4, "asymmetry": 0.6, "isotope": "61Ni", "quadrupole_coupling_size_MHz": 5.48, "highest_NQR_line_MHz": 2.9}, "P": {"Vzz_1e21_V_per_m2": 0.55, "asymmetry": 0.63}}}, "ground_state": {"method": "r²SCAN", "program": "our DFT code", "energy_above_hull_meV_per_atom": 0, "magnetic_order": "none"}, "notes_on_the_results": {"notes": ["By Löwdin's projections, Nb1's d orbitals hold 4.41 electrons, and dxy + dx²−y² − (dxz + dyz)/2 − dz² is −0.04, with z along the axis of Vzz; Nb2's d orbitals hold 4.37 electrons, and dxy + dx²−y² − (dxz + dyz)/2 − dz² is −0.08, with z along the axis of Vzz. These counts move charge from anions to cations, so they compare only between sites with like neighbours, and to about 0.03 electron. A positive imbalance makes Vzz more positive, but uneven p orbitals, which aren't counted, often outweigh it.", "At Ni and P, a coarser mesh of k-points may change the gradient by up to a quarter, or by 0.04 × 10²¹ V/m² where it is small."]}, "run_times": {"this_property": ["Our DFT code, r²SCAN single point with electric field gradients, 2 runs (8 atoms): 18 s (1,584 k-points) and 33 s (3,360 k-points) on 16 vCPUs (AMD EPYC).", "Our DFT code, r²SCAN single point (8 atoms, 756 k-points): 13 s on 16 vCPUs (AMD EPYC).", "Together these used 17 vCPU-minutes."]}}